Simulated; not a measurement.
{"formula": "RbLiTeO4", "space_group": "I-4", "property": "refractive index and optical absorption", "method": {"name": "r²SCAN by independent particles, moved to HSE06's gap, without excitons, local fields, phonons or spin–orbit coupling", "program": "dft", "known_error": "In our tests on 54 crystals with direct gaps over 1.2 eV, it missed the refractive index measured below the gap by 3% on average, while Abbe numbers were about a quarter too high, and absorption near the edge was often only half the measured."}, "notes": ["If p, d or f levels of Te form a band edge, spin–orbit coupling mixes them, which can brighten a weak or forbidden transition, though not one that parity forbids, and can shrink the spread between polarisations.", "The remaining notes are on the crystal's structure and ground state.", "The gap in r²SCAN is typically 20 to 30% too narrow, by our tests."], "values": {"refractive_index_at_long_wavelengths": 1.62, "electronic_permittivity": 2.63, "refractive_index_at_589_nm": 1.65, "refractive_index_at_589_nm_by_polarisation": {"across c": 1.64, "along c": 1.65}, "birefringence_at_long_wavelengths": 0.003, "birefringence_at_589_nm": 0.004, "abbe_number": 36, "onset_of_direct_absorption_at_1_per_μm_eV": 5.09, "onset_above_band_gap_eV": 0.14, "onset_of_direct_absorption_at_10_per_μm_eV": 5.51, "direct_absorption_at_589_nm_per_μm": 0, "efficiency_of_an_ideal_solar_cell_0.5_μm_thick_by_direct_absorption_percent": 0.0}, "structure": {"cell": {"a": 5.806, "c": 7.679}, "sites": [["Rb", "2a", 0, 0, 0], ["Li", "2c", 0, 0.5, 0.25], ["Te", "2b", 0, 0, 0.5], ["O", "8g", 0.1187, 0.2271, 0.3636]], "relaxed_in": "r²SCAN", "starting_structure": "a calculated one from the Alexandria database"}, "ground_state": {"method": "r²SCAN", "program": "dft", "energy_above_hull_meV_per_atom": 39, "magnetic_order": "none"}, "notes_on_the_results": {"notes": ["Every transition is moved up by 1.23 eV, which makes the least direct gap 4.96 eV, as in HSE06. That is also its band gap.", "The transition across r²SCAN's least direct gap, at Γ, is weak: its Kane energy 2|p|²/m is 0.44 eV, as a mean over polarisations (0.65 across c and 0.00 along c). That is summed over the 2 transitions within about 0.03 eV of the lowest. The first transition at that point whose mean Kane energy is 1 eV or more lies 0.33 eV higher.", "Some polarisation reaches 1 per μm at 5.03 eV, and at 5.23 eV all of them do, a spread of 0.20 eV. By axis, it is first reached at 5.03 eV across c and 5.23 eV along c.", "Up to 12 eV, the mean ε₂, smoothed by 0.1 eV, has peaks of 2.8 at 6.5 eV and 4.8 at 9.5 eV.", "The onsets share the error of HSE06's gap. In our tests on crystals other than halides to which it gave 4 to 6 eV, HSE06 missed 14 measured band gaps by 0.4 eV on average, nearly always too narrow, and 28 edges of absorption by as much, either way."]}, "run_times": {"this_property": ["HSE06 single point with band energies (7 atoms, 4×4×4 k-mesh, bands at 1 k-point): 5 s on 16 vCPUs (AMD EPYC).", "r²SCAN single point with independent-particle optics (7 atoms, 5×5×5 k-mesh, 53 bands, k·p interpolation between the k-points): 26 s on 4 vCPUs (Intel Xeon).", "r²SCAN single point with independent-particle optics (7 atoms, 5×5×5 k-mesh, 1 k-point for the optics, 15 empty bands): 12 s on 4 vCPUs (Intel Xeon).", "Together these used 3.9 vCPU-minutes."]}}